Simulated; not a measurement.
{"formula": "LaAuZn11", "space_group": "C2/m", "property": "Bader charges", "method": {"name": "r²SCAN, with Bader's analysis of the density", "program": "our DFT code", "known_error": "In our tests on over 100 crystals, our DFT code's and VASP's mean charges of an element differed by 0.01 e in the median, and by about 0.3 e at most, in perchlorates, where our DFT code's match a calculation with all the electrons."}, "notes": ["Sites are numbered by element in the order of the structure's list, and are given only where an element's atoms differ by 0.05 e or more.", "A Bader charge is not an oxidation state: in a salt it's usually smaller, and in an alloy it also counts how the atoms share the space.", "Our own script averages the atoms' charges, and gives any maximum of the density on a bond between two like atoms of a non-metal or metalloid to those atoms.", "Electrons between the atoms, as in an electride, count as an atom's unless the density has a maximum there.", "The values leave out spin–orbit coupling."], "structure": {"cell": {"a": 5.166, "b": 12.766, "c": 6.849, "beta": 112}, "sites": [["La", "2a", 0, 0, 0], ["Au", "2c", 0, 0, 0.5], ["Zn", "2d", 0, 0.5, 0.5], ["Zn", "4e", 0.25, 0.25, 0], ["Zn", "8j", 0.1062, 0.3854, 0.2232], ["Zn", "8j", 0.1842, 0.18, 0.3558]], "relaxed_in": "r²SCAN", "starting_structure": "a calculated one from the Alexandria database"}, "values": {"mean_charges_e": {"La": 1.4, "Au": -1.03, "Zn": -0.03}, "charges_of_unlike_sites_e": {"Zn1": 0.08, "Zn2": -0.14, "Zn3": -0.07, "Zn4": 0.02}, "mean_basin_volumes_Å3": {"La": 22.0, "Au": 21.4, "Zn": 15.1}}, "ground_state": {"method": "r²SCAN", "program": "our DFT code", "energy_above_hull_meV_per_atom": 52, "magnetic_order": "none"}, "run_times": {"this_property": ["Our DFT code, r²SCAN single point with Bader charges (13 atoms, 450 k-points): 28 s on 16 vCPUs (AMD EPYC)."]}}